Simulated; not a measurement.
{"formula": "KEuGeS4", "space_group": "P2_1", "property": "the band gap in the modified Becke–Johnson potential, a semilocal stand-in for a hybrid", "method": {"name": "the mBJ potential, starting from the crystal as relaxed in r²SCAN+rVV10", "program": "VASP 6.6.1", "run_in": "mBJ", "in_general": "Tran and Blaha's potential (2009) is made for gaps. It is self-consistent on the ground state's structure and magnetic order, without spin–orbit coupling. In our tests against measured gaps, it erred by 0.2 eV without bias for 29 common s–p semiconductors, where r²SCAN was 0.55 too low. mBJ averaged 0.7 too low for wide-gap insulators, 0.4 for empty d shells and 1.3 for copper(I). Open d shells can be far off. VASP gives the potential and its levels, and our own scripts find the band edges.", "caveats": ["In an insulator, potentials of this kind put the f levels of Eu too near the Fermi level. So a real gap that involves them usually comes out too small, and is often missing where the shell holds electrons. With a partly filled shell mBJ's gap can also depend on the program. In our four tests, VASP and an all-electron code differed by 0.2 eV with Gd, and by 0.6 to 1.2 with Eu or Np, in both directions.", "The ground state's runs didn't search the filling of the open d or f shell, so a state of lower energy, perhaps with a gap, may have been missed.", "The authors of mBJ fitted its two parameters to the measured band gaps of 23 solids, and this crystal may have been among them."]}, "notes": ["In an insulator, potentials of this kind put the f levels of Eu too near the Fermi level. So a real gap that involves them usually comes out too small, and is often missing where the shell holds electrons. With a partly filled shell mBJ's gap can also depend on the program. In our four tests, VASP and an all-electron code differed by 0.2 eV with Gd, and by 0.6 to 1.2 with Eu or Np, in both directions."], "structure": {"cell": {"a": 6.617, "b": 6.665, "c": 8.522, "beta": 107.71}, "sites": [["K", "2a", 0.2359, 0, 0.4363], ["Eu", "2a", 0.2657, 0.9743, 0.9426], ["Ge", "2a", 0.2807, 0.5188, 0.1831], ["S", "2a", 0.0742, 0.5726, 0.9283], ["S", "2a", 0.0844, 0.5243, 0.3478], ["S", "2a", 0.4739, 0.2568, 0.7704], ["S", "2a", 0.4786, 0.246, 0.212]], "relaxed_in": "r²SCAN+rVV10", "starting_structure": "a measured one from the Crystallography Open Database"}, "values": {"band_gap_in_mBJ_in_eV": 0.2, "excess_of_the_least_direct_gap_over_the_band_gap_in_mBJ_in_eV": 0.02}, "notes_on_the_results": {"notes": ["Band gap in mBJ, by VASP, on the structure and in the magnetic order that r²SCAN+rVV10 gave: 0.20 eV, indirect, from Γ to a point near k = (0, 0.31, 0.5). Both edges belong to the majority spin. The least direct gap within one spin is 0.23 eV, at the zone-boundary point k = (0, 0, 0.5). Here k is in the reciprocal axes of the conventional cell.", "The potential's strength c, which follows from the cell's mean of |∇ρ|/ρ, is 1.29. Becke and Johnson's own potential has c = 1.", "Band gap in r²SCAN+rVV10 itself, by our DFT code in the ground state: none, as the valence and conduction bands overlap, by at least 0.07 eV.", "Moments within atomic spheres in mBJ: Eu 6.10 μB (r²SCAN+rVV10 has 6.35)."]}, "run_times": {"this_calculation": ["VASP, mBJ ground state and band-edge search, including its r²SCAN start (14 atoms, 72 k-points, spin-polarised): 36 min on 16 vCPUs (AMD EPYC)."]}}